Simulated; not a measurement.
{"formula": "SrIrIn3Ga", "space_group": "Pmma", "property": "Bader charges", "method": {"name": "r²SCAN, with Bader's analysis of the density", "program": "our DFT code", "known_error": "In our tests on over 100 crystals, our DFT code's and VASP's mean charges of an element differed by 0.01 e in the median, and by about 0.3 e at most, in perchlorates, where our DFT code's match a calculation with all the electrons."}, "notes": ["Sites are numbered by element in the order of the structure's list, and are given only where an element's atoms differ by 0.05 e or more.", "A Bader charge is not an oxidation state: in a salt it's usually smaller, and in an alloy it also counts how the atoms share the space.", "Our own script averages the atoms' charges, and gives any maximum of the density on a bond between two like atoms of a non-metal or metalloid to those atoms.", "Electrons between the atoms, as in an electride, count as an atom's unless the density has a maximum there.", "The values leave out spin–orbit coupling."], "structure": {"cell": {"a": 8.784, "b": 4.205, "c": 7.524}, "sites": [["Sr", "2e", 0.25, 0, 0.3754], ["Ir", "2e", 0.25, 0, 0.8181], ["In", "2a", 0, 0, 0], ["In", "4j", 0.0674, 0.5, 0.6874], ["Ga", "2f", 0.25, 0.5, 0.0371]], "relaxed_in": "r²SCAN", "starting_structure": "a calculated one from the Open Quantum Materials Database"}, "values": {"mean_charges_e": {"Sr": 1.34, "Ir": -1.43, "In": 0.08, "Ga": -0.15}, "charges_of_unlike_sites_e": {"In1": 0.37, "In2": -0.07}, "mean_basin_volumes_Å3": {"Sr": 20.0, "Ir": 24.4, "In": 24.6, "Ga": 20.8}}, "ground_state": {"method": "r²SCAN", "program": "our DFT code", "energy_above_hull_meV_per_atom": 67, "magnetic_order": "none"}, "notes_on_the_results": {"notes": ["The remaining notes are on the crystal's structure and ground state.", "The crystal lies 67 meV per atom above another structure of this formula, one from OQMD in space group Pmma too but with its atoms arranged differently."]}, "run_times": {"this_property": ["Our DFT code, r²SCAN single point with Bader charges (12 atoms, 320 k-points): 26 s on 16 vCPUs (Intel Xeon)."]}}